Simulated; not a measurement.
{"formula": "Tl4CePu3O12", "space_group": "C2/m", "property": "Bader charges", "method": {"name": "r²SCAN+U (U = 1 eV on Ce and 1 eV on Pu), with Bader's analysis of the density", "program": "our DFT code", "known_error": "In our tests on over 100 crystals, our DFT code's and VASP's mean charges of an element differed by 0.01 e in the median, and by about 0.3 e at most, in perchlorates, where our DFT code's match a calculation with all the electrons."}, "notes": ["Sites are numbered by element in the order of the structure's list, and are given only where an element's atoms differ by 0.05 e or more.", "A Bader charge is not an oxidation state: in a salt it's usually smaller, and in an alloy it also counts how the atoms share the space.", "Our own script averages the atoms' charges, and gives any maximum of the density on a bond between two like atoms of a non-metal or metalloid to those atoms.", "The values leave out spin–orbit coupling.", "The remaining notes are on the crystal's structure and ground state.", "In our tests on UO₂, CeO₂ and CeF₃, the gap in r²SCAN+U was about 1 to 3 eV too narrow (against the measured gaps in Chen and Kaltsoyannis, J. Phys. Chem. C 126, 11426, 2022; Lukens et al., Chemical Science, 2023; and Itoh et al., Journal of Luminescence, 2009).", "With spin–orbit coupling a gap in r²SCAN+U is usually too narrow, so it needn't be nearer the real one than the gap without.", "r²SCAN+U can choose the wrong magnetic order, or give one to a crystal that really has none.", "With a U, an order of the f orbitals can distort a crystal far more than it really does."], "caution": "The crystal's structure or ground state is in some doubt; see the notes after the results.", "structure": {"cell": {"a": 8.638, "b": 12.2, "c": 7.465, "beta": 125.17}, "sites": [["Tl", "2a", 0, 0, 0], ["Tl", "2b", 0, 0.5, 0], ["Tl", "4f", 0.25, 0.25, 0.5], ["Ce", "2c", 0, 0, 0.5], ["Pu", "2d", 0, 0.5, 0.5], ["Pu", "4e", 0.25, 0.25, 0], ["O", "4g", 0, 0.2501, 0], ["O", "4i", 0.2734, 0, 0.4974], ["O", "8j", 0.1247, 0.376, 0.7482], ["O", "8j", 0.1279, 0.1275, 0.755]], "relaxed_in": "r²SCAN+U (U = 1 eV on Ce and 1 eV on Pu)", "starting_structure": "a calculated one from the Alexandria database"}, "values": {"mean_charges_e": {"Tl": 0.76, "Ce": 2.41, "Pu": 2.66, "O": -1.12}, "charges_of_unlike_sites_e": {"Pu1": 2.7, "Pu2": 2.64, "O1": -1.14, "O2": -1.04, "O3": -1.12, "O4": -1.14}, "mean_basin_volumes_Å3": {"Tl": 25.0, "Ce": 15.5, "Pu": 14.2, "O": 13.6}}, "ground_state": {"method": "r²SCAN+U", "program": "our DFT code", "energy_above_hull_meV_per_atom": 173, "magnetic_order": "antiferromagnetic"}, "notes_on_the_results": {"notes": ["The remaining notes are on the crystal's structure and ground state.", "The crystal's structure is within 0.1 Å of space group I4/mmm.", "The crystal's relaxation began in space group Im-3m with 20 atoms in the primitive cell, and didn't keep that symmetry.", "The ground state's moments on plutonium are the spins alone, without the orbital moments that spin–orbit coupling brings. The real moments on plutonium, and their order, may be quite different, or they may vanish.", "The ground state's band edges weren't searched for again with spin–orbit coupling, so its gap with that may be too wide."]}, "run_times": {"this_property": ["Our DFT code, r²SCAN+U single point with Bader charges (40 atoms, 54 k-points, spin-polarised): 60 s on 16 vCPUs (AMD EPYC)."]}}